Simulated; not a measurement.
{"formula": "TaIrSn", "space_group": "F-43m", "property": "Mössbauer parameters", "of": {"nucleus": "119Sn"}, "method": {"name": "r²SCAN", "program": "dft", "known_error": "In our tests its isomer shifts missed 27 measured ones by 0.12 mm/s on average, and its splittings were typically a quarter off, and too large for tin(II)."}, "notes": ["The parameters are for atoms at rest. Velocities are for the γ ray of 23.87 keV.", "The isomer shift is against CaSnO₃ or SnO₂, from the density at the nucleus by a straight line that is fitted to the measured shifts of 27 sites. How well it ranks similar crystals hasn't been tested.", "The values leave out spin–orbit coupling.", "The remaining notes are on the crystal's structure and ground state.", "In an intermetallic compound, boride, carbide or silicide of a transition metal, the gap in r²SCAN can be too wide as well as too narrow."], "values": {"sites": {"Sn": {"isomer_shift_mm_per_s": 1.3, "quadrupole_splitting_mm_per_s": 0}}}, "structure": {"cell": {"a": 6.194}, "sites": [["Ta", "4a", 0, 0, 0], ["Ir", "4c", 0.25, 0.25, 0.25], ["Sn", "4b", 0.5, 0.5, 0.5]], "relaxed_in": "r²SCAN", "starting_structure": "a calculated one from the Alexandria database"}, "ground_state": {"method": "r²SCAN", "program": "dft", "energy_above_hull_meV_per_atom": 0, "magnetic_order": "none"}, "notes_on_the_results": {"notes": ["By Löwdin's projections, Sn's valence shell holds 1.35 s and 3.07 p electrons. These counts move charge from anions to cations, so they compare only between sites with like neighbours, and to about 0.03 electron. In a few test crystals an s electron was worth about +3.6 mm/s of shift, and a p electron −0.4."]}, "run_times": {"this_property": ["r²SCAN single point with electric field gradients (3 atoms, 9×9×9 k-mesh): 5 s on 4 vCPUs (AMD EPYC).", "r²SCAN single point (3 atoms, 9×9×9 k-mesh): 4 s on 4 vCPUs (AMD EPYC).", "Together these used 36 vCPU-seconds."]}}